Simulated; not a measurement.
{"formula": "Ag2CuSbSe4", "space_group": "I-42m", "property": "plasma frequency and Fermi velocity", "method": {"name": "r²SCAN+rVV10", "program": "The DFT code and BoltzTraP2 26.3.1", "known_error": "In our tests on 28 metals, its plasma frequencies missed the measured ones by 13% in the median and were mostly too high, most of all in the magnets Fe and FeSn, at 1.7 and 2.6 times the measured."}, "notes": ["BoltzTraP2 interpolated the bands from 278 irreducible k-points. The sums over the Fermi surface are at 300 K, without spin–orbit coupling. The plasma frequency is Drude's, unscreened. All electrons are taken to have one mean free path λ, which isn't calculated. Correlations that make electrons heavier are left out.", "The remaining notes are on the crystal's structure and ground state.", "r²SCAN+rVV10 puts Cu's and Ag's filled d levels too high, so such a compound's gap is typically 0.6 to 1.1 eV too narrow, and can close."], "caution": "Some of these results are doubtful; see the notes after them.", "structure": {"cell": {"a": 5.709, "c": 12.429}, "sites": [["Ag", "4d", 0, 0.5, 0.25], ["Cu", "2a", 0, 0, 0], ["Sb", "2b", 0, 0, 0.5], ["Se", "8i", 0.2373, 0.2373, 0.1165]], "relaxed_in": "r²SCAN+rVV10", "starting_structure": "a calculated one from the Alexandria database"}, "values": {"plasma_frequency_eV": 1.0, "rms_fermi_velocity_1e5_m_per_s": 2.86, "resistivity_times_mean_free_path_1e-16_ohm_m2": 147, "lowest_plasma_frequency_eV": 0.89, "highest_plasma_frequency_eV": 1.06, "resistivity_times_mean_free_path_along_best_axis_1e-16_ohm_m2": 141, "resistivity_times_mean_free_path_along_worst_axis_1e-16_ohm_m2": 161}, "ground_state": {"method": "r²SCAN+rVV10", "program": "dft", "energy_above_hull_meV_per_atom": 58, "magnetic_order": "none"}, "notes_on_the_results": {"notes": ["The plasma frequency is 1.06 eV in the ab plane and 0.89 along c, with a root mean square of 1.00.", "The resistivity times λ is 141 × 10⁻¹⁶ Ω m² in the ab plane and 161 along c, with a harmonic mean of 147.", "In this method it has few carriers, whose number rests on a slight overlap of the bands, so these figures are only rough."]}, "run_times": {"this_property": ["r²SCAN+rVV10 single point with band energies (8 atoms, 245 k-points, bands at 46 k-points): 22 s on 4 vCPUs (AMD EPYC).", "r²SCAN+rVV10 single point with band energies, 4 runs (8 atoms, 245 k-points): from 11 s (bands at 105 k-points) to 21 s (bands at 320 k-points) on 16 vCPUs (AMD EPYC), summing to 69 s.", "BoltzTraP2, band interpolation and Boltzmann transport, 3 runs (8 atoms, 4 bands): from 3 s (278 irreducible k-points) to 4 s (105 irreducible k-points) on 4 vCPUs (AMD EPYC), summing to 11 s.", "Together these used 21 vCPU-minutes."]}}